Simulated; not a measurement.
{"formula": "K2Tb2(C10H2O8)(C2O4)2·2H2O", "space_group": "P-1", "property": "a calculation that gave no result", "of": {"calculation": "the study of a defect", "settings": {"put": "vacancy", "on": "Tb", "light": true}}, "method": {"name": "the study of a defect, for the crystal as relaxed in r²SCAN+rVV10", "program": "VASP 6.6.1"}, "notes": ["The remaining notes are on the crystal's structure and ground state.", "Tb is calculated as trivalent, with its 4f electrons held in the core, so their moment and levels are left out. Its PAW file is pslibrary's, regenerated with an added f projector that was set by agreement with VASP.", "Tb's filled 4f level can really lie above the anions' bands, and narrow the gap greatly.", "The gap in r²SCAN+rVV10 is usually too narrow, unless a real 4f level lies inside it."], "structure": {"cell": {"a": 6.619, "b": 7.488, "c": 10.797, "alpha": 100.44, "beta": 103.08, "gamma": 106.99}, "sites": [["K", "2i", 0.1317, 0.3765, 0.3966], ["Tb", "2i", 0.1313, 0.8463, 0.2467], ["H", "2i", 0.1344, 0.1754, 0.1102], ["H", "2i", 0.363, 0.2307, 0.2249], ["H", "2i", 0.4399, 0.7848, 0.9357], ["C", "2i", 0.0315, 0.4375, 0.045], ["C", "2i", 0.2964, 0.4799, 0.7259], ["C", "2i", 0.3682, 0.1316, 0.8067], ["C", "2i", 0.4004, 0.4858, 0.8671], ["C", "2i", 0.4346, 0.3246, 0.9042], ["C", "2i", 0.466, 0.6594, 0.964], ["C", "2i", 0.484, 0.0995, 0.5085], ["O", "2i", 0.0078, 0.2667, 0.9883], ["O", "2i", 0.1009, 0.5146, 0.1662], ["O", "2i", 0.1116, 0.3472, 0.6625], ["O", "2i", 0.1649, 0.0363, 0.7561], ["O", "2i", 0.2089, 0.1383, 0.1853], ["O", "2i", 0.3065, 0.1017, 0.4378], ["O", "2i", 0.3635, 0.759, 0.4089], ["O", "2i", 0.392, 0.6088, 0.6789], ["O", "2i", 0.4797, 0.9259, 0.2138]], "relaxed_in": "r²SCAN+rVV10", "starting_structure": "a measured one from the Crystallography Open Database"}, "ground_state": {"method": "r²SCAN+rVV10", "program": "our DFT code", "energy_above_hull_meV_per_atom": 98, "magnetic_order_without_4f_moments": "none"}, "notes_on_the_results": {"notes": ["Its levels aren't settled, since at a charge of +3, +1 and −1 a run didn't finish or didn't settle."]}, "run_times": {"this_calculation": ["Our DFT code, r²SCAN single point, 2 runs (42 atoms): 6 s (24 k-points) and 17 s (96 k-points) on 16 vCPUs (Intel Xeon).", "Our DFT code, r²SCAN single point with band energies, 3 runs (42 atoms): from 13 s (60 k-points, bands at 4 k-points) to 24 s (24 k-points, bands at 91 k-points) on 16 vCPUs (Intel Xeon), summing to 52 s.", "Our DFT code, HSE06 single point with band energies (42 atoms, 18 k-points, bands at 3 k-points): 8.4 min on 16 vCPUs (Intel Xeon).", "Our DFT code, r²SCAN DFPT Γ-point phonons, permittivity and Born charges with their ground state (42 atoms, 24 k-points, 128-point k-mesh for the field's response in a reduced basis): 55 min on 16 vCPUs (Intel Xeon)."]}}